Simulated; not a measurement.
{"what": "Modifying a surface, as before an etch: NH₂ replaced by F, on GaN(0001), with NH₂ on three in four of the top Ga atoms and NH₃ on the rest", "coverage": "3 exchanges in the cell, which is 2.9 per nm², or 1/4 for each (1×1) cell of the unreconstructed face", "series": "The coverage changes, through 1, 3, 6 and 9 in the cell.", "method": "Plane-wave PAW DFT in our DFT code, with a smooth cutoff centred on 570 eV, a Γ-centred 2×2 mesh, a dipole correction, and Gaussian smearing of 0.02 eV, extrapolated to zero. Slabs and gases were relaxed in r²SCAN+rVV10. RPBE, rev-vdW-DF2 and HSE06 are single points on the r²SCAN+rVV10 structures and lattice, and of those only rev-vdW-DF2 has dispersion. The cell keeps the untreated lattice, so a modified layer can be strained. Energies have no zero-point, thermal or spin–orbit terms, and none is a barrier. Each slab's energy had a search for lower electronic states, spin-polarised ones included (a lighter one in HSE06). Each gas is the lowest of a few shapes, in each functional's own lowest spin, which needn't be the measured ground state.", "starting_surface": "Ga₄₈H₃₆N₆₀, over 104.9 Å². The slab was cut from the bulk crystal, with 4 bilayers, and H on three in four of the back's N atoms, which fills its bands. The lowest 2 bilayers and those H are held. The best arrangements from annealing with the learned potential PET-MAD-S were at most 0.01 eV lower in DFT. The slab is undoped, so the field of the crystal's spontaneous polarisation isn't screened by carriers.", "search": "Basin hopping with short anneals, on the learned potentials PET-MAD-XS and PET-MAD-S (1.6), which have no spin, tried 5,896 structures, with the added atoms on the surface, in its bonds and beneath it. The lowest structures on like materials and with other added elements were also tried here, first on a learned potential. The surface's own atoms could move, but none was added or lost beyond the exchange, which fixes only the net composition. A structure didn't count if a molecule had come off (but for a hydride that hydrogen bonds hold), if two like added atoms had bonded, if one lay among the held atoms, or if it stood over 6 Å above the starting top. DFT calculated 16 of them and relaxed 16, with PET-MAD-S choosing the optimiser's steps. The lowest in this cell needn't be the real surface's form, nor one that it can reach.", "known_errors": "This surface's values haven't been checked against measurements. On elemental metals, r²SCAN+rVV10 overbound 14 measured adatoms by a mean 12% of their bonds (0.41 eV), and RPBE erred by 5%. Against nine measured enthalpies of reactions among main-group gases, the bare electronic energies were off by a mean 2% (0.16 eV) in r²SCAN+rVV10, 8% in RPBE, 5% in rev-vdW-DF2 and 2% in HSE06. Against four of tungsten's fluorides, which also lack spin–orbit coupling, r²SCAN+rVV10 overbound by a mean 7% (0.9 eV). Removal energies haven't been checked against measurements, and aren't etch rates. They can jump by several eV between coverages, with how well the hole heals. Of about 1,600 whose remaining atoms another calculation also reached, a fifth were over 10% lower with the rest in its lowest known form. RPBE's removal energies can be far below the others'. In one test each on Si, TiN and HfO₂, relaxing the slabs in RPBE at its own volume raised them by 1, 5 and 19% (up to 0.65 eV), which closed under a fifth of that difference. A second search, twice as hard and from another seed, ended over 0.05 eV a cell above or below the first in 3 of 78 plain overlayers, and in 33 of 76 rebuilt layers. Those 33 differed by a median 3% of the mean reaction energy (0.04 eV), and four by over 10%. On the same structures and one k-point, VASP differed from our DFT code by a mean 0.7% in both 173 reaction energies (0.01 eV) and 100 removal energies (0.03 eV).", "lowest_structure_in_r²SCAN+rVV10": "The added atoms lie on the surface, and break none of its back bonds.", "reaction_energies_eV (negative is downhill)": [{"reaction": "NH₂(surface) + HF(g) → F(surface) + NH₃(g)", "mean_from_the_starting_surface": {"r²SCAN+rVV10": -1.14, "RPBE": -1.38, "rev-vdW-DF2": -1.1, "HSE06": -1.21}, "methods_on_its_sign": "they agree", "mean_from_1_to_3_in_the_cell": {"r²SCAN+rVV10": -1.07, "RPBE": -1.3, "rev-vdW-DF2": -1.02, "HSE06": -1.14}}, {"reaction": "NH₂(surface) + 1/2 F₂(g) → F(surface) + 1/2 N₂(g) + H₂(g)", "mean_from_the_starting_surface": {"r²SCAN+rVV10": -2.96, "RPBE": -3.27, "rev-vdW-DF2": -2.97, "HSE06": -3.0}, "methods_on_its_sign": "they agree"}], "taking_off_an_atom": {"about": "The energy to take one atom of the surface into the gas, alone or with ligands from within 5 Å. PET-MAD-S ranked up to 12 unlike atoms that have enough within that reach, mostly with only their own and the nearest others, and DFT relaxed what the easiest of those left behind. That had no further search, so each value is an upper bound on its reaction's energy in this cell. A lone atom was taken from a modified site. Bonds and moves are net changes, since a like atom can drop into the hole. Only these products were tried.", "from_this_surface": [{"leaves_as": "GaF₃(g)", "its_unpaired_electrons_in_r²SCAN+rVV10": 0, "energy_eV": {"r²SCAN+rVV10": 8.93, "RPBE": 6.68, "rev-vdW-DF2": 8.22, "HSE06": 7.98}, "methods_on_the_sign": "they agree", "bonds_cut": {"Ga–N": 4, "Ga–F": 3}, "net_bonds_gained_by_the_rest": {"Ga–N": 1}, "its_ligands": "It had none of its 3 ligands, and took 3 from other atoms.", "atoms_tried": 2, "largest_move_of_the_rest_Å": 4.0, "with_the_rest_in_its_lowest_known_form": {"about": "Another calculation reached a lower structure of the remaining atoms, by taking GaBr₃ off the surface with NH₂ replaced by Br (3 in the cell). Getting there from this one may take several hops, which weren't calculated.", "energy_eV": {"r²SCAN+rVV10": 7.85, "RPBE": 5.49, "rev-vdW-DF2": 7.03, "HSE06": 6.89}}}]}, "the_modified_layer": {"about": "All in r²SCAN+rVV10, as means over each group. For the surface's own atoms, two numbers are the values before and after the modification. Bonds are judged by distance. A back bond joins two of the starting surface's atoms, other than H and terminal groups, and counts as broken once it's 25% longer or another atom has gone into it. ICOHP (more negative for a stronger covalent bond, and not a bond energy) and the bond order ICOBI come from our DFT code's own, still provisional projection, and compare only between bonds of the same elements. Bader's charges are left out where their basins are in doubt. Löwdin's depend on the projection, and show only trends.", "added_atoms": [{"atoms": "3 F, bonded to 1 Ga", "height_over_those_Å": 1.83, "Bader_charge_e": -0.79, "Löwdin_charge_e": -0.54, "F–Ga": {"length_Å": 1.831, "ICOHP_eV": -6.15, "ICOBI": 0.54}}], "lowest_and_highest_added_atom_over_the_starting_top_Å": [-0.71, -0.7], "mean_distance_to_the_nearest_like_added_atom_Å": {"F": 3.92}, "the_surface's_atoms": [{"atoms": "3 Ga, bonded to 1 F of the added atoms", "rise_Å": -0.1, "Bader_charge_e": [1.68, 1.77], "change_of_Löwdin_charge_e": 0.12, "back_bonds_an_atom": {"before": 3.0, "kept": 3.0}, "kept_back_bonds": {"to": "N", "length_Å": [1.949, 1.925], "ICOHP_eV": [-5.63, -5.9], "ICOBI": [0.662, 0.685]}}], "broken_back_bonds_in_the_cell": 0}, "levels_eV": {"about": "The edges are the highest filled and lowest empty levels on the mesh, from the vacuum over the top face. The whole slab's are often states of its untreated back, so the upper half's take only levels with a third or more of their weight above about the starting slab's middle, and can jump by 1 eV or more as a level crosses that share. They are a thin slab's, which may be surface states, and aren't the bulk's ionisation energy or electron affinity.", "edges": {"r²SCAN+rVV10": {"before": {"whole_slab": [-5.29, -2.61], "upper_half": [-5.29, -1.78]}, "after": {"whole_slab": [-5.7, -3.08], "upper_half": [-5.7, -2.23]}}, "HSE06": {"before": {"whole_slab": [-5.84, -2.39], "upper_half": [-5.84, -1.61]}, "after": {"whole_slab": [-6.32, -2.89], "upper_half": [-6.32, -2.08]}}}, "rise_of_the_vacuum_level_over_the_held_atoms'_potential": {"r²SCAN+rVV10": 0.47, "RPBE": 0.45, "rev-vdW-DF2": 0.44, "HSE06": 0.5}}, "other_structures": {"others_that_r²SCAN+rVV10_relaxed_to_within_0.01_to_0.2_eV_a_cell": 5, "some_with_other_sites_or_bonds (which needn't be the next lowest)": [{"r²SCAN+rVV10_energy_above_this_one_eV_a_cell": 1.77, "added_atoms": "3 F bonded to 1 Ga. Broken bonds of the surface's own: 1."}]}, "structure": {"about": "Relaxed in r²SCAN+rVV10, in Cartesian Å, and without its 81 deepest atoms.", "cell": [[11.006, 0.0, 0.0], [-5.503, 9.531, 0.0], [0.0, 0.0, 31.0]], "added": ["F 7.49 3.25 13.13", "F -1.00 7.80 13.12", "F 1.93 6.32 13.12"], "others": ["H 7.86 0.29 13.86", "H 1.18 0.16 13.82", "H 2.18 3.94 13.73", "H -3.03 6.86 13.73", "H 5.38 5.06 13.73", "H -0.21 1.97 13.72", "H 1.89 2.34 13.69", "H 3.76 5.12 13.69", "H -2.89 8.92 13.67", "H -1.67 4.36 13.67", "H 3.83 1.21 13.66", "H 9.19 1.82 13.66", "H 7.31 5.39 13.65", "H 3.76 7.48 13.64", "H 1.32 8.57 13.63", "H -0.72 5.74 13.62", "H 5.44 7.44 13.60", "H 4.71 2.65 13.59", "H 4.60 8.94 13.59", "H 5.53 1.12 13.58", "H 0.01 4.21 13.53", "N 7.21 6.34 13.32", "N 10.05 1.40 13.32", "N 4.56 4.62 13.31", "N 2.05 0.15 13.31", "N 1.59 3.24 13.30", "N 1.57 9.49 13.30", "N 4.68 1.65 13.30", "N 4.60 7.94 13.29", "N -0.83 4.78 13.28", "Ga 1.83 9.52 11.44", "Ga 1.85 0.01 11.43", "Ga 4.58 4.75 11.43", "Ga 7.32 6.35 11.42", "Ga 10.09 1.57 11.42", "Ga 1.82 3.17 11.42", "Ga 4.59 1.60 11.33", "Ga -0.92 7.93 11.30", "Ga 7.35 3.18 11.30", "Ga 4.59 7.94 11.30", "Ga 1.84 6.35 11.30", "Ga -0.92 4.77 11.29", "N 0.91 1.58 10.75", "N 6.41 4.77 10.74", "N -4.57 7.95 10.74", "N 3.68 0.00 10.73", "N 0.91 7.94 10.73", "N 3.65 9.53 10.73", "N 6.43 1.59 10.73", "N 3.65 3.18 10.73", "N -1.82 3.17 10.72", "N 3.68 6.35 10.72", "N 0.92 4.77 10.72", "N -1.85 6.35 10.71"]}, "run_times": ["r²SCAN+rVV10 relaxation of the starting surface in our DFT code, with other functionals' single points (144 atoms): 469 s on 16 vCPUs (AMD EPYC).", "r²SCAN+rVV10 relaxations of a gas in our DFT code, with other functionals' single points, 6 runs (2 to 4 atoms): 29 to 1,851 s each on 8 vCPUs (AMD EPYC, Intel Xeon).", "r²SCAN+rVV10 relaxations with the treatment undone, in our DFT code (144 atoms): 862 s on 16 vCPUs (Intel Xeon).", "HSE06 single points in our DFT code, from r²SCAN+rVV10's states, 2 runs (138 to 144 atoms): 39 to 73 s each on one H100.", "basin hopping on the learned potentials PET-MAD-XS and PET-MAD-S (1.6), 2 runs (138 atoms): 1,648 to 1,823 s each on 16 vCPUs (AMD EPYC, Intel Xeon).", "r²SCAN+rVV10 relaxations of a coverage's candidates in our DFT code, with other functionals' single points (138 atoms): 2,908 s on 16 vCPUs (Intel Xeon).", "relaxations with a learned potential, and not DFT, 4 runs (138 atoms): 1 to 2 s each on one shared H100.", "r²SCAN+rVV10 relaxations of the surfaces that products leave behind, in our DFT code, with other functionals' single points (134 atoms): 929 s on 16 vCPUs (Intel Xeon)."]}